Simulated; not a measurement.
{"formula": "Sr6Bi3O2", "space_group": "I4/mmm", "property": "plasma frequency and Fermi velocity", "method": {"name": "r²SCAN+rVV10", "program": "The DFT code and BoltzTraP2 26.3.1", "known_error": "In our tests on 28 metals, its plasma frequencies missed the measured ones by 13% in the median and were mostly too high, most of all in the magnets Fe and FeSn, at 1.7 and 2.6 times the measured."}, "notes": ["BoltzTraP2 interpolated the bands from 456 irreducible k-points. The sums over the Fermi surface are at 300 K, without spin–orbit coupling. The plasma frequency is Drude's, unscreened. All electrons are taken to have one mean free path λ, which isn't calculated. Correlations that make electrons heavier are left out."], "structure": {"cell": {"a": 5.002, "c": 26.972}, "sites": [["Sr", "4e", 0, 0, 0.3065], ["Sr", "8g", 0, 0.5, 0.0858], ["Bi", "2a", 0, 0, 0], ["Bi", "4e", 0, 0, 0.1779], ["O", "4e", 0, 0, 0.3964]], "relaxed_in": "r²SCAN+rVV10", "starting_structure": "a calculated one from the Alexandria database"}, "values": {"plasma_frequency_eV": 1.92, "rms_fermi_velocity_1e5_m_per_s": 2.9, "resistivity_times_mean_free_path_1e-16_ohm_m2": 42.3, "lowest_plasma_frequency_eV": 1.14, "highest_plasma_frequency_eV": 2.2, "resistivity_times_mean_free_path_along_best_axis_1e-16_ohm_m2": 31.7, "resistivity_times_mean_free_path_along_worst_axis_1e-16_ohm_m2": 127}, "ground_state": {"method": "r²SCAN+rVV10", "program": "dft", "energy_above_hull_meV_per_atom": 71, "magnetic_order": "none"}, "notes_on_the_results": {"notes": ["The plasma frequency is 2.20 eV in the ab plane and 1.14 along c, with a root mean square of 1.92. On their own k-mesh, these sums have 0.51 states per eV and atom at the Fermi level.", "The resistivity times λ is 31.7 × 10⁻¹⁶ Ω m² in the ab plane and 127 along c, with a harmonic mean of 42.3.", "The remaining notes are on the crystal's structure and ground state.", "Spin–orbit coupling takes the ground state's density of states at the Fermi level from 0.47 to 0.33 per eV per atom."]}, "run_times": {"this_property": ["r²SCAN+rVV10 single point with band energies, 7 runs (11 atoms, 128 k-points): from 11 s (bands at 30 k-points) to 32 s (bands at 320 k-points) on 16 vCPUs (AMD EPYC), summing to 2.6 min.", "BoltzTraP2, band interpolation and Boltzmann transport, 4 runs (11 atoms, 7 bands): from 2 s (30 irreducible k-points) to 5 s (456 irreducible k-points) on 4 vCPUs (AMD EPYC), summing to 13 s.", "Together these used 43 vCPU-minutes."]}}